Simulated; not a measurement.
{"formula": "CaScRuO6", "space_group": "P-31c", "property": "Mössbauer parameters", "of": {"nucleus": "99Ru"}, "method": {"name": "r²SCAN", "program": "dft", "known_error": "In our tests its isomer shifts missed 11 measured ones by 0.06 mm/s on average, of a range of 1.9."}, "notes": ["The parameters are for atoms at rest. Velocities are for the γ ray of 89.4 keV. The coupling is eQVzz, for the excited level's tabulated quadrupole moment Q of +231 mb (Stone, IAEA, INDC(NDS)-0833, 2021).", "The hyperfine field rests on the calculated magnetic order, leaves out its orbital and dipolar parts, which can be as large, and isn't given as a value. In our tests on two oxides, with parallel spins, it was 0.9 and 2.9 times the measured one.", "The isomer shift is against Ru metal, from the density at the nucleus by a straight line that is fitted to the measured shifts of 11 sites. Four of those are complex ions, which we calculated in salts of our own choice. We haven't compared this nucleus's calculated couplings with measured ones.", "The gradients are those of the magnetic state, whose order, uneven filling of the orbitals or slight distortion can give a site a gradient or an asymmetry that the structure's symmetry forbids.", "The gradient at Ru depends on how its open d shell is filled, which spin–orbit coupling, left out here, can change. In our tests on four salts of Fe with nearly degenerate d orbitals, the splittings were mostly 1.6 to 3 times too large.", "The remaining notes are on the crystal's structure and ground state.", "Without a U, r²SCAN can turn an insulating oxide or halide with moments into a metal.", "r²SCAN can give a metal moments that are too large, or that the real one lacks, and can choose the wrong order."], "caution": "The crystal's structure or ground state is in some doubt; see the notes after the results.", "values": {"sites": {"Ru": {"isomer_shift_mm_per_s": 0.54, "quadrupole_coupling_mm_per_s": 0.23, "Vzz_1e21_V_per_m2": 3.01, "asymmetry": 0, "Vzz_axis": "along c", "contact_hyperfine_field_T": null}}}, "structure": {"cell": {"a": 5.239, "c": 9.797}, "sites": [["Ca", "2b", 0, 0, 0], ["Sc", "2c", "1/3", "2/3", 0.25], ["Ru", "2d", "2/3", "1/3", 0.25], ["O", "12i", 0.0291, 0.3781, 0.642]], "relaxed_in": "r²SCAN", "starting_structure": "a calculated one from the Alexandria database"}, "ground_state": {"method": "r²SCAN", "program": "dft", "energy_above_hull_meV_per_atom": 150, "magnetic_order": "ferromagnetic"}, "notes_on_the_results": {"notes": ["At Ru the calculation gives a contact hyperfine field of −21.0 T, counted as positive along the crystal's net spin moment.", "By Löwdin's projections, Ru's d orbitals hold 5.83 electrons, and dxy + dx²−y² − (dxz + dyz)/2 − dz² is +0.03, with z along the axis of Vzz. These counts move charge from anions to cations, so they compare only between sites with like neighbours, and to about 0.03 electron. A positive imbalance makes Vzz more positive, but uneven p orbitals, which aren't counted, often outweigh it.", "The remaining notes are on the crystal's structure and ground state.", "The Ru ions lie on a symmetry axis and, by a rough count from the net moment, may have their d level partly filled. Uniform strains that split it led to no clearly lower state, but no run started from a Jahn–Teller distortion that alternates from ion to ion. So r²SCAN could have missed a gap that needs such a distortion, or an order of the orbitals or charges.", "The ground state leaves out spin–orbit coupling, which is strong on Ru, and can change or remove the moments, and with them the order and any gap."]}, "run_times": {"this_property": ["r²SCAN single point with electric field gradients, 2 runs (18 atoms, spin-polarised): 24 s (500 k-points) and 43 s (1,008 k-points) on 16 vCPUs (AMD EPYC).", "r²SCAN single point (18 atoms, 600 k-points, spin-polarised): 36 s on 16 vCPUs (AMD EPYC).", "Together these used 27 vCPU-minutes."]}}